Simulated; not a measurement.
{"formula": "CoMoO3(SeO3)·H2O", "space_group": "P-1", "property": "electric field gradients and quadrupole couplings", "method": {"name": "r²SCAN+U (U = 2.3 eV on Co and 2.7 eV on Mo)", "program": "dft", "known_error": "In our tests on 74 crystals, none a known magnet or with a U, 83 quadrupole couplings lay typically 10% from the measured ones, but small ones can be far off, and in four salts with nearly degenerate d orbitals Fe's Mössbauer splittings were mostly 1.6 to 3 times too large."}, "notes": ["The gradients are for atoms at rest. Vzz is the tensor's principal value of largest size. A coupling is the size of eQVzz/h, for the isotope's tabulated quadrupole moment Q (Stone, IAEA, INDC(NDS)-0833, 2021). A site's number counts its element's sites in the structure's order.", "The gradients are those of the magnetic state, whose order, uneven filling of the orbitals or slight distortion can give a site a gradient or an asymmetry that the structure's symmetry forbids. Where it makes a site's atoms differ, the largest is given. An NQR line leaves out the hyperfine field of that order, which would split it.", "Our tests had no ²H. Where water or a CH₃, NH₃ or NH₄ group turns, a measured coupling is an average, and can be far smaller.", "The remaining notes are on the crystal's structure and ground state.", "In our tests on oxides, the gap in r²SCAN with a U missed measured ones by 0.5 eV on average, and was about as often too wide as too narrow.", "r²SCAN+U can choose the wrong magnetic order, or give one to a crystal that really has none."], "caution": "Some of these results are doubtful; see the notes after them.", "structure": {"cell": {"a": 4.973, "b": 6.623, "c": 8.876, "alpha": 91.04, "beta": 97.75, "gamma": 110.07}, "sites": [["Co", "1a", 0, 0, 0], ["Co", "1h", 0.5, 0.5, 0.5], ["Mo", "2i", 0.2056, 0.9052, 0.6056], ["H", "2i", 0.384, 0.3644, 0.1366], ["H", "2i", 0.4624, 0.7411, 0.9809], ["Se", "2i", 0.1405, 0.6885, 0.2415], ["O", "2i", 0.1459, 0.9583, 0.7864], ["O", "2i", 0.1636, 0.1897, 0.5104], ["O", "2i", 0.2152, 0.7838, 0.0735], ["O", "2i", 0.2688, 0.6619, 0.6048], ["O", "2i", 0.3341, 0.5261, 0.2776], ["O", "2i", 0.3572, 0.2559, 0.0541], ["O", "2i", 0.3677, 0.9145, 0.3712]], "relaxed_in": "r²SCAN+U (U = 2.3 eV on Co and 2.7 eV on Mo)", "starting_structure": "a calculated one from the Materials Project"}, "values": {"sites": {"Co1": {"Vzz_1e21_V_per_m2": -9.78, "asymmetry": 0.76, "Vzz_axis": "at 85° to its shortest bond (to O)", "isotope": "59Co", "quadrupole_coupling_size_MHz": 99.3, "highest_NQR_line_MHz": 20.0}, "Co2": {"Vzz_1e21_V_per_m2": 9.62, "asymmetry": 0.66, "Vzz_axis": "at 62° to its shortest bond (to O)", "isotope": "59Co", "quadrupole_coupling_size_MHz": 97.7, "highest_NQR_line_MHz": 20.0}, "Mo": {"Vzz_1e21_V_per_m2": 8.63, "asymmetry": 0.62, "isotope": "95Mo", "quadrupole_coupling_size_MHz": 4.59, "highest_NQR_line_MHz": 1.29}, "H1": {"Vzz_1e21_V_per_m2": 3.42, "asymmetry": 0.12, "isotope": "2H", "quadrupole_coupling_size_MHz": 0.236, "highest_NQR_line_MHz": 0.185}, "H2": {"Vzz_1e21_V_per_m2": 3.25, "asymmetry": 0.13, "isotope": "2H", "quadrupole_coupling_size_MHz": 0.225, "highest_NQR_line_MHz": 0.176}, "Se": {"Vzz_1e21_V_per_m2": -37.5, "asymmetry": 0.48}, "O1": {"Vzz_1e21_V_per_m2": -2.25, "asymmetry": 0.84, "isotope": "17O", "quadrupole_coupling_size_MHz": 1.39, "highest_NQR_line_MHz": 0.378}, "O2": {"Vzz_1e21_V_per_m2": -4.34, "asymmetry": 0.44, "isotope": "17O", "quadrupole_coupling_size_MHz": 2.69, "highest_NQR_line_MHz": 0.778}, "O3": {"Vzz_1e21_V_per_m2": 13.1, "asymmetry": 0.34, "isotope": "17O", "quadrupole_coupling_size_MHz": 8.1, "highest_NQR_line_MHz": 2.38}, "O4": {"Vzz_1e21_V_per_m2": -2.55, "asymmetry": 0.55, "isotope": "17O", "quadrupole_coupling_size_MHz": 1.58, "highest_NQR_line_MHz": 0.449}, "O5": {"Vzz_1e21_V_per_m2": 13.8, "asymmetry": 0.43, "isotope": "17O", "quadrupole_coupling_size_MHz": 8.52, "highest_NQR_line_MHz": 2.47}, "O6": {"Vzz_1e21_V_per_m2": -13.9, "asymmetry": 0.64, "isotope": "17O", "quadrupole_coupling_size_MHz": 8.58, "highest_NQR_line_MHz": 2.41}, "O7": {"Vzz_1e21_V_per_m2": 12.6, "asymmetry": 0.57, "isotope": "17O", "quadrupole_coupling_size_MHz": 7.81, "highest_NQR_line_MHz": 2.22}}}, "ground_state": {"method": "r²SCAN+U", "program": "dft", "energy_above_hull_meV_per_atom": 0, "magnetic_order": "antiferromagnetic"}, "notes_on_the_results": {"notes": ["By Löwdin's projections, Co1's d orbitals hold 7.20 electrons, and dxy + dx²−y² − (dxz + dyz)/2 − dz² is −0.52, with z along the axis of Vzz; Co2's d orbitals hold 7.18 electrons, and dxy + dx²−y² − (dxz + dyz)/2 − dz² is +0.34, with z along the axis of Vzz. These counts move charge from anions to cations, so they compare only between sites with like neighbours, and to about 0.03 electron. A positive imbalance makes Vzz more positive, but uneven p orbitals, which aren't counted, often outweigh it.", "Where the asymmetry is near 1, Vzz's sign and axis say little.", "The remaining notes are on the crystal's structure and ground state.", "The electrons with a U may settle in several states, and this is the lowest that a search found in this cell."]}, "run_times": {"this_property": ["r²SCAN+U single point with electric field gradients (48 atoms, 84 k-points, spin-polarised): 3.3 min on 16 vCPUs (AMD EPYC).", "r²SCAN+U single point (48 atoms, 84 k-points, spin-polarised): 3.5 min on 16 vCPUs (AMD EPYC).", "Together these used 1.8 vCPU-hours."]}}